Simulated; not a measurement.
{"formula": "PbCO3", "space_group": "Pnma", "property": "effective masses", "method": {"name": "r²SCAN without spin–orbit coupling or phonons, as the bare bands' conductivity masses, averaged over each edge's carriers at 300 K", "program": "The DFT code and BoltzTraP2 26.3.1", "known_error": "Without spin–orbit coupling, masses in compounds of Tl, Pb, Bi, Po or At can be far off, and in our tests on two lead chalcogenides were about four times the measured ones or more."}, "notes": ["A carrier's mass is the harmonic mean over directions.", "The distance to the next band is the least at one k-point, among the states within 0.1 eV of the edge.", "Spin–orbit coupling on its heavy atoms can change the masses markedly.", "Coordinates of k are in the reciprocal axes of the conventional cell.", "The remaining notes are on the crystal's structure and ground state.", "The gap in r²SCAN is typically 20 to 30% too narrow, by our tests.", "With spin–orbit coupling a gap in r²SCAN is usually too narrow, so it needn't be nearer the real one than the gap without."], "values": {"electron_mass_mₑ": 0.65, "electron_masses_by_direction_mₑ": {"along b": 0.56, "along c": 0.58, "along a": 0.88}, "electron_density_of_states_mass_mₑ": 0.65, "effective_density_of_conduction_states_at_300_K_per_cm3": 1.3e+19, "conduction_bottom_at": "Γ", "distance_to_the_next_conduction_band_eV": 0.74, "hole_mass_mₑ": 1.9, "hole_masses_by_direction_mₑ": {"along c": 1.3, "along b": 1.7, "along a": 4.7}, "hole_density_of_states_mass_mₑ": 3.5, "effective_density_of_valence_states_at_300_K_per_cm3": 1.6e+20, "valence_top_at": "near k = (0, 0.25, 0)", "distance_to_the_next_valence_band_eV": 0.01}, "structure": {"cell": {"a": 6.094, "b": 5.189, "c": 8.529}, "sites": [["Pb", "4c", 0.2459, 0.25, 0.0831], ["C", "4c", 0.0886, 0.25, 0.7397], ["O", "4c", 0.097, 0.25, 0.5888], ["O", "8d", 0.0906, 0.0351, 0.8155]], "relaxed_in": "r²SCAN", "starting_structure": "a calculated one from the Materials Project"}, "ground_state": {"method": "r²SCAN", "program": "dft", "energy_above_hull_meV_per_atom": 0, "magnetic_order": "none"}, "notes_on_the_results": {"notes": ["The remaining notes are on the crystal's structure and ground state.", "The crystal's relaxation began in space group P2_1/c with 20 atoms in the primitive cell, and ended within 0.03 Å of the higher symmetry of space group Pnma."]}, "run_times": {"this_property": ["r²SCAN single point with band energies, 6 runs (20 atoms, 36 k-points): from 8 s (bands at 45 k-points) to 16 s (bands at 258 k-points) on 16 vCPUs (AMD EPYC), summing to 76 s.", "r²SCAN single point with band energies (20 atoms, 36 k-points, bands at 1 k-point): 10 s on 4 vCPUs (AMD EPYC).", "BoltzTraP2, band interpolation and Boltzmann transport (20 atoms, 7 bands, 640 irreducible k-points): 18 s on 4 vCPUs (AMD EPYC).", "Together these used 22 vCPU-minutes."]}}